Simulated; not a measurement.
{"material": "Pm-3m NdZn(100) on Fm-3m Fe₃Si(100)", "family": "joints between two conductors", "design": {"substrate": "Fe3Si", "film": "NdZn", "fit": 1}, "method": "One abrupt interface between two stoichiometric slabs in vacuum, at 0 K, with the film strained to the substrate. Indices are on the axes of each space group's standard setting. Each crystal was relaxed beforehand in r²SCAN+rVV10 in VASP. The learned potential PET-MAD ranked its faces and endings, and with D3 chose the arrangement, and but for magnetic metals and some other magnets set the film's thinning and inner displacements and each slab's far face, which DFT holds as they are. r²SCAN+rVV10 in our DFT code (PAW, 480 eV, dipole correction) relaxed up to 6 Å on each side of the interface, and the same atoms of each slab alone, for up to three pairs of endings. The values are those of the pair with the highest work of separation less the cost of its two cuts, which is the potential's less what the bare slabs gain in DFT.", "check_against_measurements": {"summary": "The works were compared with published values for 30 pairs. The 6 pairs of solid elements, whose values rest on estimated surface energies, were 0.27 J/m² off (root mean square), but the 24 of a metal on a carbide, nitride or boride, mostly measured as liquid drops and then raised by 28% (the median by which the solid metals' calculated surface energies exceed their liquids' measured surface tensions), were 1.3 J/m² too high on average, and their differences hardly beat predicting none (1.15 against 1.26 J/m²). The work functions of 41 faces, nearly all of elements, were 0.31 eV off, and 0.11 eV too low on average. Works between other compounds, and the distance, are unchecked. About a fifth of the library was added after this comparison: most of its magnets, ordered alloys and semimetals, every crystal of over 24 atoms, and those with Pr, Nd or a noble gas.", "properties": {"work of separation": {"bar": "missed, with an error in a change of 1.18 J/m², against a bar of 0.45 and 1.44 for predicting no change", "least_change_taken_as_resolved": "1.45 J/m²"}, "contact potential": {"bar": "missed, with an error in a change of 0.41 eV, against a bar of 0.30 and 0.82 for predicting no change", "least_change_taken_as_resolved": "0.45 eV"}}}, "warnings": ["r²SCAN often makes a magnetic metal's moments too large, as it may Fe₃Si's.", "The 4f electrons of Nd are held in the core, as for a trivalent atom, by pslibrary's PAW files with an added f projector that was set by agreement with VASP.", "Nothing tests how far the two crystals would react in time, or whether this interface could be grown. Other faces, endings or oxygen contents can give very different values."], "caution": "Some of these results are doubtful; see the notes after them.", "substrate": {"formula": "Fe3Si", "space_group": "Fm-3m", "lattice_lengths_A": [5.609, 5.609, 5.609], "face": "(100)", "cells_in_the_ending": 1, "outer_planes_before_relaxing": "Fe₂, FeSi at 1.4 Å, Fe₂ at 2.8 Å", "on_the_relaxed_bare_face": "each element's outermost atom lies at a depth of 0.0 Å for Fe and 1.5 Å for Si", "bare_work_function_eV": 4.25}, "film": {"formula": "NdZn", "space_group": "Pm-3m", "lattice_lengths_A": [3.652, 3.652, 3.652], "face": "(100)", "cells_in_the_ending": 1, "outer_planes_before_relaxing": "Zn, Nd at 1.8 Å", "on_the_relaxed_bare_face": "each element's outermost atom lies at a depth of 0.0 Å for Zn and 1.8 Å for Nd", "note": "The lattice lengths are the unstrained crystal's, and the bare levels the strained film's.", "bare_work_function_eV": 4.12}, "fit": "5 cells of NdZn(100) on 4 of Fe₃Si(100), with [02-1] along [011], in 62.9 Å² and 120 atoms; the film is strained by −2.9% and −2.9% in the plane and +4.5% along its normal", "values": {"work_of_separation_J_per_m2": 3.41, "shortest_distance_across_A": 2.41, "contact_potential_eV": -0.13}, "standard_errors": {}, "definitions": {"work_of_separation_J_per_m2": "The energy to part the interface into two relaxed slabs, with the film still strained.", "shortest_distance_across_A": "The shortest distance between an atom of the substrate and one of the film.", "contact_potential_eV": "The film's work function less the substrate's, on the bare faces that join."}, "search": ["the learned potential PET-MAD, with D3's dispersion, relaxed 32 placings of 4 pairs of endings, and has a work of separation of 4.08 J/m² for this one", "Fe₃Si ends, before relaxing and in one cell of its face, in Fe₂, FeSi at 1.4 Å, Fe₂ at 2.8 Å", "NdZn ends, before relaxing and in one cell of its face, in Zn, Nd at 1.8 Å", "the potential has no spin, and was given Cr in place of Fe and La in place of Nd", "in the search, magnetic Fe₃Si kept its bulk's structure throughout"], "other_endings": ["in the same DFT with NdZn ending in Nd, Zn at 1.8 Å, which ranks 0.58 J/m² behind: contact potential −1.01 eV and work of separation 2.73 J/m², with a bare work function of 3.24 eV for NdZn and Nd–Fe nearest across (its joined cell's furthest atom, of Nd, moved 0.43 Å; less sure, for an unsettled relaxation)", "1 more pair of endings gave no result in DFT"], "bonding": "shortest distance across 2.41 Å (Zn–Fe, the film's atom first); contacts within 1.17 times their covalent radii and 0.7 Å of both atoms' shortest: Zn–Fe 35.0 per nm² at 2.41–2.92 Å, Nd–Fe 1.6 per nm² at 3.13 Å", "magnetism": ["bulk Fe₃Si is ferromagnetic, with 2.1 to 2.6 µB on Fe and 6.5 µB for each formula unit, which came lowest from 10 collinear starts in VASP's r²SCAN before it was relaxed, by 89 meV for each magnetic atom; longer and non-collinear orders weren't tried, and the real crystal's may differ", "in our DFT code's spheres, which differ from VASP's, its magnetic atoms nearest the interface have 2.6 to 2.9 µB on Fe, against 3.0 µB on Fe at the bare face; inside the slab they have 2.0 to 2.7 µB on Fe", "with spins started as in the bulk, the joined cell has 141.8 µB, and its parts 140.6"], "moments_of_the_structures_atoms_bohr_magnetons": [3.01, -0.05, 2.19, 2.19, 2.61, -0.09, 2.14, 2.15, 2.65, -0.09, 2.08, 2.08, 2.66, -0.08, 2.02, 2.16, 2.74, -0.1, 2.63, 2.73, 3.01, -0.04, 2.19, 2.19, 2.61, -0.09, 2.14, 2.15, 2.66, -0.09, 2.05, 2.08, 2.64, -0.09, 2.13, 2.16, 2.68, -0.08, 2.65, 2.73, 3.01, -0.05, 2.18, 2.19, 2.62, -0.09, 2.15, 2.14, 2.64, -0.1, 2.06, 2.06, 2.65, -0.09, 2.08, 2.02, 2.67, -0.09, 2.78, 2.61, 3.01, -0.04, 2.18, 2.19, 2.62, -0.09, 2.15, 2.13, 2.65, -0.09, 2.08, 2.07, 2.64, -0.08, 2.19, 1.99, 2.72, -0.1, 2.89, 2.66, 0.27, 0.0, -0.08, 0.01, 0.11, 0.01, -0.09, -0.04, 0.27, 0.0, -0.07, 0.01, 0.16, 0.0, 0.04, -0.03, 0.26, 0.0, -0.08, 0.01, 0.11, 0.01, -0.07, -0.03, 0.26, 0.0, -0.09, 0.01, 0.11, 0.0, -0.09, -0.03, 0.27, 0.0, -0.09, 0.0, 0.14, -0.0, 0.02, -0.03], "structure": {"cell_A": [[7.932, 0.0, 0.0], [0.0, 7.932, 0.0], [0.0, 0.0, 40.96]], "symbols": "Fe Si Fe Fe Fe Si Fe Fe Fe Si Fe Fe Fe Si Fe Fe Fe Si Fe Fe Fe Si Fe Fe Fe Si Fe Fe Fe Si Fe Fe Fe Si Fe Fe Fe Si Fe Fe Fe Si Fe Fe Fe Si Fe Fe Fe Si Fe Fe Fe Si Fe Fe Fe Si Fe Fe Fe Si Fe Fe Fe Si Fe Fe Fe Si Fe Fe Fe Si Fe Fe Fe Si Fe Fe Nd Zn Nd Zn Nd Zn Nd Zn Nd Zn Nd Zn Nd Zn Nd Zn Nd Zn Nd Zn Nd Zn Nd Zn Nd Zn Nd Zn Nd Zn Nd Zn Nd Zn Nd Zn Nd Zn Nd Zn", "substrate_atoms": 80, "positions_from_the_learned_potential_A": [[1.98, 1.98, 6.66], [0.0, 0.0, 6.66], [3.97, 1.98, 8.06], [1.98, 0.0, 8.06], [0.0, 0.0, 9.46], [1.98, 1.98, 9.46], [1.98, 0.0, 10.86], [0.0, 1.98, 10.86], [1.98, 1.98, 12.27], [0.0, 0.0, 12.27], [0.0, 1.98, 13.67], [1.98, 0.0, 13.67], [0.0, 0.0, 15.07], [1.98, 1.98, 15.07], [1.98, 0.0, 16.47], [0.0, 1.98, 16.47], [1.98, 1.98, 17.87], [0.0, 0.0, 17.87], [0.0, 1.98, 19.28], [1.98, 0.0, 19.28], [1.98, 5.95, 6.66], [0.0, 3.97, 6.66], [3.97, 5.95, 8.06], [1.98, 3.97, 8.06], [0.0, 3.97, 9.46], [1.98, 5.95, 9.46], [1.98, 3.97, 10.86], [0.0, 5.95, 10.86], [1.98, 5.95, 12.27], [0.0, 3.97, 12.27], [0.0, 5.95, 13.67], [1.98, 3.97, 13.67], [0.0, 3.97, 15.07], [1.98, 5.95, 15.07], [1.98, 3.97, 16.47], [0.0, 5.95, 16.47], [1.98, 5.95, 17.87], [0.0, 3.97, 17.87], [0.0, 5.95, 19.28], [1.98, 3.97, 19.28], [5.95, 1.98, 6.66], [3.97, 0.0, 6.66], [7.93, 1.98, 8.06], [5.95, 0.0, 8.06], [3.97, 0.0, 9.46], [5.95, 1.98, 9.46], [5.95, 0.0, 10.86], [3.97, 1.98, 10.86], [5.95, 1.98, 12.27], [3.97, 0.0, 12.27], [3.97, 1.98, 13.67], [5.95, 0.0, 13.67], [3.97, 0.0, 15.07], [5.95, 1.98, 15.07], [5.95, 0.0, 16.47], [3.97, 1.98, 16.47], [5.95, 1.98, 17.87], [3.97, 0.0, 17.87], [3.97, 1.98, 19.28], [5.95, 0.0, 19.28], [5.95, 5.95, 6.66], [3.97, 3.97, 6.66], [7.93, 5.95, 8.06], [5.95, 3.97, 8.06], [3.97, 3.97, 9.46], [5.95, 5.95, 9.46], [5.95, 3.97, 10.86], [3.97, 5.95, 10.86], [5.95, 5.95, 12.27], [3.97, 3.97, 12.27], [3.97, 5.95, 13.67], [5.95, 3.97, 13.67], [3.97, 3.97, 15.07], [5.95, 5.95, 15.07], [5.95, 3.97, 16.47], [3.97, 5.95, 16.47], [5.95, 5.95, 17.87], [3.97, 3.97, 17.87], [3.97, 5.95, 19.28], [5.95, 3.97, 19.28], [4.89, 0.26, 34.3], [4.11, 5.82, 32.46], [4.9, 0.27, 30.42], [4.11, 5.82, 28.46], [4.9, 0.27, 26.55], [3.87, 5.93, 24.53], [4.39, 0.1, 22.22], [5.96, 5.93, 20.79], [6.48, 5.02, 34.3], [5.69, 2.64, 32.46], [6.48, 5.02, 30.42], [5.69, 2.65, 28.46], [6.48, 5.03, 26.55], [5.28, 2.2, 24.34], [6.51, 4.79, 23.39], [6.04, 2.13, 20.96], [1.72, 6.6, 34.3], [0.93, 4.23, 32.46], [1.72, 6.61, 30.42], [0.93, 4.23, 28.46], [1.73, 6.61, 26.55], [1.42, 4.47, 24.49], [1.82, 6.3, 22.04], [0.11, 3.96, 20.91], [3.31, 3.43, 34.3], [2.52, 1.06, 32.46], [3.31, 3.44, 30.42], [2.52, 1.06, 28.46], [3.31, 3.44, 26.55], [2.74, 1.02, 24.56], [3.74, 3.89, 22.09], [1.97, 1.82, 20.89], [0.14, 1.84, 34.3], [7.28, 7.4, 32.46], [0.14, 1.85, 30.42], [7.28, 7.41, 28.46], [0.14, 1.85, 26.55], [7.13, 7.48, 24.47], [0.22, 2.03, 23.27], [7.64, 0.05, 21.05]], "relaxed_positions_A": [[1.98, 1.98, 6.66], [0.0, 0.0, 6.66], [3.97, 1.98, 8.06], [1.98, 0.0, 8.06], [0.0, 0.0, 9.46], [1.98, 1.98, 9.46], [1.98, 0.0, 10.86], [0.0, 1.98, 10.86], [1.98, 1.98, 12.27], [0.0, 0.0, 12.27], [0.0, 1.98, 13.67], [1.98, 0.0, 13.67], [-0.01, -0.0, 15.07], [1.99, 1.98, 15.04], [1.97, 0.01, 16.46], [0.03, 1.99, 16.48], [2.0, 1.96, 17.94], [-0.03, -0.02, 17.79], [-0.05, 1.85, 19.34], [1.96, -0.19, 19.41], [1.98, 5.95, 6.66], [0.0, 3.97, 6.66], [3.97, 5.95, 8.06], [1.98, 3.97, 8.06], [0.0, 3.97, 9.46], [1.98, 5.95, 9.46], [1.98, 3.97, 10.86], [0.0, 5.95, 10.86], [1.98, 5.95, 12.27], [0.0, 3.97, 12.27], [0.0, 5.95, 13.67], [1.98, 3.97, 13.67], [0.0, 3.96, 15.07], [1.98, 5.94, 15.06], [1.98, 3.92, 16.47], [-0.02, 5.93, 16.49], [2.0, 5.92, 17.79], [0.03, 3.95, 17.89], [0.18, 6.05, 19.37], [2.19, 4.04, 19.46], [5.95, 1.98, 6.66], [3.97, 0.0, 6.66], [7.93, 1.98, 8.06], [5.95, 0.0, 8.06], [3.97, 0.0, 9.46], [5.95, 1.98, 9.46], [5.95, 0.0, 10.86], [3.97, 1.98, 10.86], [5.95, 1.98, 12.27], [3.97, 0.0, 12.27], [3.97, 1.98, 13.67], [5.95, 0.0, 13.67], [3.96, 0.0, 15.07], [5.95, 1.99, 15.06], [5.93, -0.01, 16.48], [3.95, 1.98, 16.47], [5.96, 2.03, 17.78], [3.91, -0.01, 17.82], [4.08, 1.97, 19.42], [5.79, 0.17, 19.3], [5.95, 5.95, 6.66], [3.97, 3.97, 6.66], [7.93, 5.95, 8.06], [5.95, 3.97, 8.06], [3.97, 3.97, 9.46], [5.95, 5.95, 9.46], [5.95, 3.97, 10.86], [3.97, 5.95, 10.86], [5.95, 5.95, 12.27], [3.97, 3.97, 12.27], [3.97, 5.95, 13.67], [5.95, 3.97, 13.67], [3.97, 3.96, 15.07], [5.95, 5.96, 15.04], [5.96, 4.02, 16.48], [3.99, 5.95, 16.45], [5.92, 5.97, 17.94], [3.96, 3.98, 17.81], [3.77, 6.0, 19.51], [5.82, 3.91, 19.36], [5.0, 0.3, 34.28], [4.21, 5.86, 32.43], [5.0, 0.31, 30.39], [4.21, 5.86, 28.44], [5.0, 0.31, 26.53], [3.95, 5.9, 24.56], [4.5, 0.16, 22.31], [5.96, 5.98, 20.63], [6.59, 5.06, 34.28], [5.8, 2.69, 32.43], [6.59, 5.07, 30.39], [5.8, 2.69, 28.44], [6.59, 5.07, 26.53], [5.46, 2.36, 24.4], [6.56, 4.99, 23.27], [6.1, 2.2, 21.05], [1.83, 6.65, 34.28], [1.04, 4.27, 32.43], [1.83, 6.66, 30.39], [1.04, 4.28, 28.44], [1.83, 6.66, 26.53], [1.36, 4.44, 24.59], [1.71, 6.31, 22.2], [0.12, 3.95, 20.81], [3.41, 3.48, 34.28], [2.63, 1.1, 32.43], [3.42, 3.48, 30.39], [2.62, 1.1, 28.44], [3.42, 3.48, 26.53], [2.79, 1.1, 24.64], [3.77, 3.81, 22.15], [2.0, 1.79, 20.79], [0.24, 1.89, 34.28], [7.38, 7.45, 32.43], [0.24, 1.9, 30.39], [7.38, 7.45, 28.44], [0.24, 1.9, 26.53], [7.29, 7.53, 24.6], [0.31, 2.02, 23.15], [7.53, 0.0, 21.11]], "largest_force_eV_per_A": 0.179}, "notes_on_the_results": {"warnings": ["The joined cell has rearranged, moving an atom of Zn in NdZn by 1.8 Å, and another search could end elsewhere.", "Relaxation hadn't settled in the joined cell (0.18 eV/Å)."]}, "run_times": ["structure search with the learned potential PET-MAD and D3 (120 atoms): 174 s on 16 vCPUs (AMD EPYC).", "r²SCAN+rVV10 relaxation of a slab in our DFT code, 5 runs (40 to 120 atoms): 317 to 12,106 s each on 16 vCPUs (Intel Xeon).", "r²SCAN+rVV10 single point of a slab in our DFT code (120 atoms): 2,285 s on 60 vCPUs (Intel Xeon).", "r²SCAN+rVV10 relaxation of a slab in our DFT code, 2 runs (80 atoms): 216 to 262 s each on 16 vCPUs (AMD EPYC).", "r²SCAN+rVV10 single point of a slab in our DFT code, 2 runs (80 atoms): 104 to 327 s each on 16 vCPUs (AMD EPYC, Intel Xeon).", "r²SCAN+rVV10 single point of a slab in our DFT code, 2 runs (40 atoms): 165 to 244 s each on 16 vCPUs (Intel Xeon).", "r²SCAN+rVV10 relaxation of a slab in our DFT code, 3 runs (120 atoms): 3,663 to 5,120 s each on 16 vCPUs (Intel Xeon).", "r²SCAN+rVV10 single point of a slab in our DFT code (120 atoms): 596 s on 60 vCPUs (Intel Xeon).", "a step, with no result: 20,234 s on 16 vCPUs (Intel Xeon)."]}